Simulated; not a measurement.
{"formula": "SiAs", "space_group": "C2/m", "property": "point defect", "of": {"defect": "As vacancy", "site": ["As", "4i", 0.3496, 0, 0.9524]}, "method": {"name": "DD-RSH-CAM supercell at one k-point, with the atoms held where r²SCAN+rVV10 left them after a search in PBEsol, and corrected for its size", "program": "VASP 6.6.1, with our DFT code for the band gap and the permittivities, our DFT code for the step to the valence-band top, and pydefect 0.10.1 for the correction", "known_error": "This sort of defect wasn't checked systematically, but donors' levels deeper than 0.1 eV were 0.4 eV from measured ones on average, and anion vacancies' 0.2 eV. Any check of this hybrid's levels against measurement, here or in the notes, used r²SCAN's step from the supercell's highest filled level to the valence-band top. None was repeated with the hybrid's own step, which is used here. That step is calculated in our DFT code, and is taken to be the same in VASP."}, "notes": ["Charges from +3 to −3 were calculated, in a supercell of 48 atoms whose images lie 9.8 Å apart. There, at one mean-value k-point, away from Γ, VASP relaxed 23 defect structures with PBEsol, and then, with r²SCAN+rVV10, the best at each charge that the defect held. A relaxation stops, often at its first step in the second functional, once it is predicted to gain under 4 meV more in the first or 8 meV in the second, and that gain is counted. One that runs out of steps may have up to 50 meV left. The size correction (after Kumagai and Oba) uses a static permittivity of 7.7 to 11.7 by axis. Of three sites it is on the one that is lowest at a charge of +1, by 0.06 and 0.21 eV in PBEsol. Its other charges were started only there, and on another site its levels may differ.", "The remaining notes are on the crystal's structure and ground state.", "The gap in r²SCAN+rVV10 is typically 20 to 30% too narrow, by our tests."], "caution": "Some of these results are doubtful; see the notes after them.", "values": {"host_band_gap_eV": 1.58, "stable_charges": [1, 0, -1], "further_charges_may_be_stable": true, "transition_levels": [{"charges": "+1/0", "above_valence_band_eV": 0.2, "below_conduction_band_eV": 1.38}, {"charges": "0/-1", "above_valence_band_eV": 0.59, "below_conduction_band_eV": 0.99}]}, "structure": {"cell": {"a": 16.235, "b": 3.67, "c": 9.63, "beta": 107.04}, "sites": [["Si", "4i", 0.0665, 0, 0.0901], ["Si", "4i", 0.2629, 0, 0.7063], ["Si", "4i", 0.368, 0, 0.5853], ["As", "4i", 0.0383, 0, 0.322], ["As", "4i", 0.3342, 0, 0.3282], ["As", "4i", 0.3496, 0, 0.9524]], "relaxed_in": "r²SCAN+rVV10", "starting_structure": "a calculated one from the Open Quantum Materials Database"}, "ground_state": {"method": "r²SCAN+rVV10", "program": "our DFT code", "energy_above_hull_meV_per_atom": 0, "magnetic_order": "none"}, "notes_on_the_results": {"notes": ["VASP then ran DD-RSH-CAM on five of the defect's structures and on the perfect cell, with the atoms held. Those are the states that were stable in r²SCAN or might become so, and the hybrid hasn't tested any other charge. The valence-band top is the perfect cell's highest level, moved by DD-RSH-CAM's own step from its k-point to the true top, and the gap of 1.6 eV is DD-RSH-CAM's by our DFT code. The step from the perfect cell's highest filled level to the valence-band top is 0.51 eV, by two DD-RSH-CAM runs in our DFT code on r²SCAN+rVV10's structures: the perfect supercell at its one k-point, and the crystal's own cell on a k-mesh. Having only one k-point shifts that level, usually downwards through the exact exchange, and counting the step from it cancels that error. DD-RSH-CAM's share of exact exchange falls from 100% at short range to 11% at long range, which is the inverse of the crystal's electronic permittivity, and is half way between at 0.4 Å.", "As the Fermi level rises through the gap, the defect's charge seems to go from +1 to 0, then −1. (+1/0) lies 0.20 eV above the valence-band top and 1.38 eV below the conduction-band bottom. (0/−1) lies 0.59 eV above the valence-band top and 0.99 eV below the conduction-band bottom.", "At a charge of +1, its 3 nearest Si (at first 2.39 Å away) move about 0.15 Å inwards. At a charge of 0, with one unpaired electron and 38% of the atoms' spin on two Si, its 3 nearest Si (at first 2.39 Å away) move by 0.1 to 0.5 Å inwards. At a charge of −1, its 3 nearest Si (at first 2.39 Å away) move by 0.1 to 0.7 Å inwards.", "The study in r²SCAN has these doubts, which the hybrid hasn't tested. A separate search, for the crystal's doping limits, found this defect lower, with a formation energy at the valence-band top of 4.25 eV at a charge of −2, though perhaps on another site. So a stable charge or a level may be missing or wrong here."]}, "run_times": {"this_property": ["Our DFT code, r²SCAN DFPT permittivity and Born charges with their ground state (12 atoms, 96 k-points, further k-points of its own for the field's response): 2.9 min on 4 vCPUs (Intel Xeon Platinum 8559C).", "Our DFT code, RPA@r²SCAN dielectric matrix at one q-point with its ground state (12 atoms, 3 k-points, 1,144 empty bands, 150 eV screening cutoff): 20 s on 16 vCPUs (AMD EPYC).", "Our DFT code, DD-RSH-CAM single point (12 atoms, 60 k-points): 1.8 min on 16 vCPUs (AMD EPYC).", "Our DFT code, DD-RSH-CAM's screened stand-in single point with band energies (12 atoms, 60 k-points, bands at 4 k-points): 2.5 min on 16 vCPUs (AMD EPYC).", "Our DFT code, r²SCAN single point, 2 runs (12 atoms): 6 s (36 k-points) and 26 s (144 k-points) on 4 vCPUs (Intel Xeon).", "Our DFT code, r²SCAN single point with band energies, 5 runs (12 atoms): from 7 s (36 k-points, bands at 15 k-points) to 22 s (36 k-points, bands at 90 k-points) on 4 vCPUs, summing to 61 s.", "Our DFT code, HSE06 single point with band energies (12 atoms, 60 k-points, bands at 4 k-points): 1.9 min on 16 vCPUs (AMD EPYC).", "Our DFT code, r²SCAN DFPT Γ-point phonons, permittivity and Born charges with their ground state (12 atoms, 96 k-points, further k-points of its own for the field's response): 77 s on 16 vCPUs (AMD EPYC).", "pydefect, finite-size charge corrections, 28 runs: 2 to 3 s each on 4 vCPUs (AMD EPYC), summing to 71 s.", "Our DFT code, DD-RSH-CAM single point of the perfect supercell for the step to the valence-band top (48 atoms, 1 k-point): 30 s on 16 vCPUs (Intel Xeon).", "Our DFT code, DD-RSH-CAM single point with band edges for the step to the valence-band top (12 atoms, 84 k-points): 1.8 min on 16 vCPUs (Intel Xeon).", "Its runs, timed or not, include those on the perfect crystal, and the semilocal search for the defect's structures."]}}